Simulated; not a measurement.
{"formula": "MnNi4", "space_group": "I4/m", "property": "magnetocrystalline anisotropy and orbital moments", "method": {"name": "r²SCAN with spin–orbit coupling, in the projected form, by second variation, summed by tetrahedra", "program": "dft", "known_error": "On 20 ferromagnetic metals in our tests, given their measured structures and orders, it had the measured easy direction for 16 and the anisotropy constant within a factor of two for 10, but another order can reverse its sign. r²SCAN has no unique form for spins that can tilt. On 60 random magnets with small cells, in the DFT code but with smearing, older PAW data and coarser k-meshes, the spin–orbit part in its multicollinear form, which we trust less, differed from the projected form's by a median of 21%, and had the other sign for 6. In the projected form, second variation came within 10% of self-consistent runs for 56 of the 58 of those that had both."}, "notes": ["The anisotropy is for 0 K, and includes the dipolar energy. We haven't tested the orbital moments against measurements.", "The remaining notes are on the crystal's structure and ground state.", "r²SCAN can give a metal moments that are too large, or that the real one lacks, and can choose the wrong order."], "structure": {"cell": {"a": 5.593, "c": 3.552}, "sites": [["Mn", "2a", 0, 0, 0], ["Ni", "8h", 0.195, 0.4027, 0]], "relaxed_in": "r²SCAN", "starting_structure": "a calculated one from the Alexandria database"}, "values": {"anisotropy_constant_MJ_per_m3": -0.58, "anisotropy_energy_meV_per_magnetic_atom": -0.04, "easy_plane_at_right_angles_to": "c", "direction_is_clear_of_the_k_point_error": true, "field_that_turns_it_out_of_the_plane_T": 1.1, "spin_magnetisation_T": 1.36, "orbital_moments_μB": {"spins along c": {"Mn": 0.017, "Ni": 0.045}, "spins along a": {"Mn": 0.016, "Ni": 0.05}}}, "measured": ["Measured on Ni0.8Mn0.2 (alloy): saturation moment per atom 0.43 μB (96 K, at elevated temperature, not extrapolated to 0 K, magnetization)."], "ground_state": {"method": "r²SCAN", "program": "dft", "energy_above_hull_meV_per_atom": 54, "magnetic_order": "ferromagnetic"}, "notes_on_the_results": {"notes": ["Spin–orbit coupling is added to the collinear state by second variation. In r²SCAN the spin moments within atomic spheres are Mn 3.57, Ni 0.79 μB. The magnetic atoms are taken to be those of Mn and Ni.", "The spins lie in the plane at right angles to c. Along c they cost 0.040 meV per magnetic atom more, so K = −0.58 MJ/m³, to within about 0.03 from the k-points and how they are summed.", "In meV per magnetic atom, the energy along a less that along c is made of −0.0380 from spin–orbit coupling in second variation with smearing, −0.0043 from removing the smearing and +0.0022 from the dipolar fields between the atoms (without a sample's shape). Half the change in each element's spin–orbit energy is Mn +0.0052, Ni −0.0453. That splits what two elements cause together equally between them, and would add up to the first part if second order were exact.", "Orbital moments are means over a site's atoms, projected on orthogonalised (Löwdin) atomic orbitals, in second variation, and positive where parallel to the atom's spin.", "As a magnet it has no easy axis, and so no magnetic hardness.", "The dipolar part is summed over the spin density of the run without spin–orbit coupling. It leaves out each atom's field on itself, taking an atom to be all the points that lie nearest to it.", "In its projected form, r²SCAN sees the spin density only along the direction that is being tested, so a tilt of the spins away from that direction has no exchange field.", "The finest k-mesh has 9,720 points. The directions' energies are summed on it by tetrahedra, which have no smearing but converge more slowly with the k-mesh. The density, the spin and orbital moments and the elements' shares have a Gaussian smearing of 0.1 eV. The PAW data and the cutoff, of 528 eV, are the defaults of the DFT code."]}, "run_times": {"this_property": ["r²SCAN single point (5 atoms, 1,215 k-points, spin-polarised): 16 s on 4 vCPUs (Intel Xeon).", "NumPy and SciPy, dipolar sum over the spin density: 2 s on 4 vCPUs (Intel Xeon).", "r²SCAN single point with force-theorem magnetic anisotropy, continued from the converged state (5 atoms, 1,215 k-points, 9,720-point k-mesh for the non-self-consistent bands, spin-polarised): 3.3 min on 4 vCPUs (Intel Xeon).", "Together these used 14 vCPU-minutes."]}}